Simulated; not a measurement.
{"formula": "Ba3SnSb2O9", "space_group": "P-3m1", "property": "plasma frequency and Fermi velocity", "method": {"name": "r²SCAN", "program": "The DFT code and BoltzTraP2 26.3.1", "known_error": "In our tests on 28 metals, its plasma frequencies missed the measured ones by 13% in the median and were mostly too high, most of all in the magnets Fe and FeSn, at 1.7 and 2.6 times the measured."}, "notes": ["BoltzTraP2 interpolated the bands from 101 irreducible k-points. The sums over the Fermi surface are at 300 K, without spin–orbit coupling. The plasma frequency is Drude's, unscreened. All electrons are taken to have one mean free path λ, which isn't calculated. Correlations that make electrons heavier are left out."], "caution": "The crystal's structure or ground state is in some doubt; see the notes after the results.", "structure": {"cell": {"a": 5.944, "c": 7.283}, "sites": [["Ba", "1a", 0, 0, 0], ["Ba", "2d", "1/3", "2/3", 0.3334], ["Sn", "1b", 0, 0, 0.5], ["Sb", "2d", "1/3", "2/3", 0.8305], ["O", "3e", 0.5, 0, 0], ["O", "6i", 0.1669, 0.8331, 0.6649]], "relaxed_in": "r²SCAN", "starting_structure": "a calculated one from the Alexandria database"}, "values": {"plasma_frequency_eV": 2.52, "rms_fermi_velocity_1e5_m_per_s": 6.96, "resistivity_times_mean_free_path_1e-16_ohm_m2": 56.9, "lowest_plasma_frequency_eV": 2.44, "highest_plasma_frequency_eV": 2.68, "resistivity_times_mean_free_path_along_best_axis_1e-16_ohm_m2": 56.6, "resistivity_times_mean_free_path_along_worst_axis_1e-16_ohm_m2": 57.1}, "ground_state": {"method": "r²SCAN", "program": "dft", "energy_above_hull_meV_per_atom": 72, "magnetic_order": "none"}, "notes_on_the_results": {"notes": ["The plasma frequency is 2.44 eV in the ab plane and 2.68 along c, with a root mean square of 2.52. On their own k-mesh, these sums have 0.074 states per eV and atom at the Fermi level.", "The resistivity times λ is 57.1 × 10⁻¹⁶ Ω m² in the ab plane and 56.6 along c, with a harmonic mean of 56.9.", "The remaining notes are on the crystal's structure and ground state.", "By the formula's charges, its Sb has a partly filled s shell, so in the real crystal those ions may split into two valences and open a gap. In our tests BaBiO₃, SrBiO₃ and BiO₂ were metals with one Bi site, but had gaps in lower forms with two."]}, "run_times": {"this_property": ["r²SCAN single point with band energies, 3 runs (15 atoms, 288 k-points): from 6 s (bands at 55 k-points) to 26 s (bands at 320 k-points) on 16 vCPUs (AMD EPYC), summing to 46 s.", "BoltzTraP2, band interpolation and Boltzmann transport, 2 runs (15 atoms, 2 bands): 3 s (55 irreducible k-points) and 4 s (101 irreducible k-points) on 4 vCPUs (Intel Xeon).", "Together these used 13 vCPU-minutes."]}}